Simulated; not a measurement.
{"formula": "P2S3", "space_group": "Pmn2_1", "property": "spin–orbit splittings at the band edges", "method": {"name": "r²SCAN with spin–orbit coupling", "program": "dft", "known_error": "In our tests on 11 semiconductors with no atom heavier than tellurium, r²SCAN's split-off energies were typically 5% under the measured ones (in Carrier and Wei, arXiv:cond-mat/0403409), while its gaps are usually too narrow, and its spin splittings have had only one test against measurement (Sakano et al., arXiv:1205.3005)."}, "notes": ["The bands, and so the gap, were made self-consistent with spin–orbit coupling, with no atom moved.", "Coordinates of k are in the reciprocal axes of the conventional cell.", "The remaining notes are on the crystal's structure and ground state.", "The gap in r²SCAN+rVV10 is typically 20 to 30% too narrow, by our tests."], "structure": {"cell": {"a": 10.699, "b": 5.223, "c": 4.431}, "sites": [["P", "4b", 0.1432, 0.111, 0], ["S", "2a", 0, 0.9267, 0.2609], ["S", "4b", 0.2206, 0.7659, 0.8168]], "relaxed_in": "r²SCAN+rVV10", "starting_structure": "a calculated one from the Alexandria database"}, "values": {"r²SCAN_gap_without_the_coupling_eV": 2.5, "r²SCAN_gap_with_the_coupling_eV": 2.48, "valence_top_at": "near k = (0.48, 0.36, 0.07)", "conduction_bottom_at": "near k = (0, 0.21, 0)", "valence_spin_splitting_meV": 21, "conduction_spin_splitting_meV": 10}, "ground_state": {"method": "r²SCAN+rVV10", "program": "dft", "energy_above_hull_meV_per_atom": 43, "magnetic_order": "none"}, "notes_on_the_results": {"notes": ["Without the coupling, neither edge is a threefold level that lies clear of the other bands, so no split-off energy is given.", "Spins at the valence edge: the band's two branches lie 21 meV apart. The edge lies 0.193 Å⁻¹ from the zone-boundary point k = (0.5, 0.5, 0), where time reversal makes them meet, and 43 meV higher than the band there. That is more than the splitting, so the edge has been moved by something else, and no linear coefficient describes it. Close to that point the band's branches part by 2αk, with α of 0.15 eV Å along [1 0 0] and next to nothing across it, which doesn't count as the edge's.", "Spins at the conduction edge: the band's two branches lie 9.7 meV apart. The edge is a valley away from the k-points at which time reversal makes them meet, so it has no linear coefficient.", "The remaining notes are on the crystal's structure and ground state.", "Another structure of this formula, one from the Materials Project in space group P2_1/c, made of separate P₄S₆ molecules, lies 33 meV per atom below the crystal."]}, "run_times": {"this_property": ["r²SCAN single point, 2 runs (10 atoms): 9 s (48 k-points) and 15 s (168 k-points) on 4 vCPUs (AMD EPYC).", "r²SCAN single point with band energies, 3 runs (10 atoms, 48 k-points): from 12 s (bands at 35 k-points) to 19 s (bands at 80 k-points) on 4 vCPUs (AMD EPYC), summing to 45 s.", "r²SCAN+SOC single point with band energies (10 atoms, 48 k-points, with a search for the band edges over many further k-points): 25 s on 16 vCPUs (AMD EPYC).", "Together these used 11 vCPU-minutes."]}}